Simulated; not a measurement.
{"formula": "Tl2InCrCl6", "space_group": "R-3", "property": "band gap", "method": {"name": "HSE06, without phonons or spin–orbit coupling, but for the values that name the coupling", "program": "dft", "known_error": "In our tests on 44 magnetic insulators of 3d metals, HSE06 missed the measured gap, mostly an edge of absorption, by 0.7 eV on average, and was usually too wide."}, "notes": ["Whether the gap is direct is judged in the zone of the magnetic cell, which is twice as large as the crystal's primitive cell and folds its bands.", "That is with the moments along c, and is only an estimate, since a magnet's band edges may be other states in the two methods.", "The remaining notes are on the crystal's structure and ground state.", "r²SCAN+U+rVV10 can choose the wrong magnetic order, or give one to a crystal that really has none."], "structure": {"cell": {"a": 7.703, "c": 15.923}, "sites": [["Tl", "6c", 0, 0, 0.2503], ["In", "3a", 0, 0, 0], ["Cr", "3b", 0, 0, 0.5], ["Cl", "18f", 0.0515, 0.2725, 0.5854]], "relaxed_in": "r²SCAN+U+rVV10 (U = 1 eV on Cr)", "starting_structure": "a calculated one from the Alexandria database"}, "values": {"band_gap_eV": 2.37, "gap_type": "direct", "least_direct_gap_eV": 2.37, "band_gap_with_spin_orbit_eV": 2.36, "sizes_of_the_largest_moments_within_atomic_spheres_μB": {"Cr": 2.79}}, "ground_state": {"method": "r²SCAN+U+rVV10", "program": "dft", "energy_above_hull_meV_per_atom": 49, "band_gap_eV": 1.62, "band_gap_with_spin_orbit_eV": 1.61, "magnetic_order": "antiferromagnetic"}, "notes_on_the_results": {"notes": ["The gap with spin–orbit coupling is HSE06's, less the 0.01 eV that the coupling takes from the gap in r²SCAN+U+rVV10 on this structure."]}, "run_times": {"this_property": ["HSE06 single point with band energies (20 atoms, 18 k-points, bands at 6 k-points, spin-polarised): 53 s on 32 vCPUs (Intel Xeon)."]}}